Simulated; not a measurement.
{"formula": "CuScSnTeSe2", "space_group": "Cmcm", "property": "refractive index and optical absorption", "method": {"name": "r²SCAN by independent particles, moved to HSE06's gap, without excitons, local fields, phonons or spin–orbit coupling", "program": "dft", "known_error": "In our tests on 54 crystals with direct gaps over 1.2 eV, it missed the refractive index measured below the gap by 3% on average, while Abbe numbers were about a quarter too high, and absorption near the edge was often only half the measured."}, "notes": ["If p, d or f levels of Te form a band edge, spin–orbit coupling mixes them, which can brighten a weak or forbidden transition, though not one that parity forbids, and can shrink the spread between polarisations.", "The onsets share the error of HSE06's gap. In our tests on 80 compounds of Cu or Ag, HSE06 missed the measured gap by 0.35 eV on average, and was usually too narrow.", "Coordinates of k are in the reciprocal axes of the conventional cell.", "The remaining notes are on the crystal's structure and ground state.", "r²SCAN puts Cu's and Ag's filled d levels too high, so such a compound's gap is typically 0.6 to 1.1 eV too narrow, and can close."], "caution": "Some of these results are doubtful; see the notes after them.", "values": {"refractive_index_at_long_wavelengths": 3.61, "electronic_permittivity": 13.0, "refractive_index_at_589_nm": 4.78, "refractive_index_at_589_nm_by_polarisation": {"along a": 5.0, "along b": 4.76, "along c": 4.56}, "birefringence_at_long_wavelengths": 0.211, "birefringence_at_589_nm": 0.443, "abbe_number": null, "onset_of_direct_absorption_at_1_per_μm_eV": 1.57, "onset_above_band_gap_eV": 1.18, "onset_of_direct_absorption_at_10_per_μm_eV": 1.96, "direct_absorption_at_589_nm_per_μm": 23, "efficiency_of_an_ideal_solar_cell_0.5_μm_thick_by_direct_absorption_percent": 4.0}, "structure": {"cell": {"a": 3.977, "b": 13.568, "c": 10.701}, "sites": [["Cu", "4c", 0, 0.4671, 0.25], ["Sc", "4a", 0, 0, 0], ["Sn", "4c", 0, 0.7875, 0.25], ["Te", "4c", 0, 0.0924, 0.25], ["Se", "8f", 0, 0.3685, 0.061]], "relaxed_in": "r²SCAN", "starting_structure": "a calculated one from the Open Quantum Materials Database"}, "ground_state": {"method": "r²SCAN", "program": "dft", "energy_above_hull_meV_per_atom": 110, "magnetic_order": "none"}, "notes_on_the_results": {"notes": ["Every transition is moved up by 0.38 eV, which makes the least direct gap 1.07 eV, as in HSE06. The band gap in HSE06 is 0.38 eV, and without phonons nothing is absorbed between the two.", "The transition across r²SCAN's least direct gap, at the zone-boundary point k = (0, 1, 0), is weak: its Kane energy 2|p|²/m is 0.29 eV, as a mean over polarisations (0.87 along a, 0.00 along b and 0.00 along c). The first transition at that point whose mean Kane energy is 1 eV or more lies 1.54 eV higher.", "Direct absorption that is under 1 per μm, but can still matter in a thick piece, begins at the least direct gap of 1.07 eV.", "Some polarisation reaches 1 per μm at 1.11 eV, and at 1.64 eV all of them do, a spread of 0.53 eV. By axis, it is first reached at 1.11 eV along a, 1.56 eV along b and 1.64 eV along c. In between, the strongest absorption falls back to 1.7 per μm, at 1.57 eV.", "Up to 8 eV, the mean ε₂, smoothed by 0.1 eV, has a peak of 19 at 3.1 eV.", "Light of 589 nm lies above the direct gap, so the index there is the real part of a complex one, which we haven't tested and which can change fast with the wavelength. The mean index doesn't rise from 656 nm to 486, where it is 4.77 and 4.51, so it has no Abbe number.", "Sunlight (AM1.5G) offers 67.1 mA/cm² above the band gap of 0.38 eV, of which a film 500 nm thick on a mirror, with no reflection at its front, absorbs 34.1 by direct transitions. With only the radiative loss of a perfect absorber with that gap, a film's efficiency would be 4.0%. With so indirect a gap a real film also absorbs with a phonon's help, as silicon does, and could be far more efficient.", "Spin–orbit coupling, which is left out, narrows the least direct gap by 0.07 eV, and may move the onsets by as much."]}, "run_times": {"this_property": ["HSE06 single point with band energies (12 atoms, 81 k-points, bands at 6 k-points): 44 s on 16 vCPUs (AMD EPYC).", "HSE06 single point (12 atoms, 81 k-points): 32 s on 16 vCPUs (AMD EPYC).", "r²SCAN single point with independent-particle optics (12 atoms, 288 k-points, 72-point k-mesh for the optics, 156 bands, k·p interpolation between the k-points): 1.8 min on 4 vCPUs (AMD EPYC).", "r²SCAN single point with independent-particle optics (12 atoms, 288 k-points, 1 k-point for the optics, 29 empty bands): 63 s on 4 vCPUs (AMD EPYC).", "Together these used 32 vCPU-minutes."]}}